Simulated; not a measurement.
{"formula": "ThCo2Ge2", "space_group": "I4/mmm", "property": "Bader charges", "method": {"name": "r²SCAN, with Bader's analysis of the density", "program": "our DFT code", "known_error": "In our tests on over 100 crystals, our DFT code's and VASP's mean charges of an element differed by 0.01 e in the median, and by about 0.3 e at most, in perchlorates, where our DFT code's match a calculation with all the electrons."}, "notes": ["A Bader charge is not an oxidation state: in a salt it's usually smaller, and in an alloy it also counts how the atoms share the space.", "Our own script averages the atoms' charges, and gives any maximum of the density on a bond between two like atoms of a non-metal or metalloid to those atoms.", "Electrons between the atoms, as in an electride, count as an atom's unless the density has a maximum there.", "The values leave out spin–orbit coupling.", "The remaining notes are on the crystal's structure and ground state.", "r²SCAN can give a metal moments that are too large, or that the real one lacks, and can choose the wrong order."], "caution": "The crystal's structure or ground state is in some doubt; see the notes after the results.", "values": {"mean_charges_e": {"Th": 1.81, "Co": -0.34, "Ge": -0.57}, "mean_basin_volumes_Å3": {"Th": 21.5, "Co": 13.6, "Ge": 17.4}}, "structure": {"cell": {"a": 4.163, "c": 9.624}, "sites": [["Th", "2a", 0, 0, 0], ["Co", "4d", 0, 0.5, 0.25], ["Ge", "4e", 0, 0, 0.3638]], "relaxed_in": "r²SCAN", "starting_structure": "a calculated one from the Materials Project"}, "ground_state": {"method": "r²SCAN", "program": "our DFT code", "energy_above_hull_meV_per_atom": 0, "magnetic_order": "ferromagnetic"}, "notes_on_the_results": {"notes": ["The remaining notes are on the crystal's structure and ground state.", "Learned potentials relaxed some other structures of this formula and put them higher, and DFT didn't calculate them, so one may still be lower."]}, "run_times": {"this_property": ["Our DFT code, r²SCAN single point with Bader charges (5 atoms, 1,152 k-points, spin-polarised): 1.9 min on 4 vCPUs (Intel Xeon)."]}}